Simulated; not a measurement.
{"formula": "Mg2MnO3", "space_group": "Immm", "property": "magnetic ordering temperature, exchange couplings and magnons", "method": {"name": "r²SCAN linear response, with a classical Monte Carlo", "program": "The DFT code and UppASD 6.0.2"}, "notes": ["The spins are turned slightly, with all the electrons free to relax, and the energy is mapped on E = −Σ J e·e over pairs of unit vectors, so a positive J favours parallel spins.", "The response leaves out the U with which the crystal was relaxed.", "The Curie–Weiss temperature is much rougher than an ordering temperature, and can have the wrong sign where couplings compete.", "A coupling's neighbours are the number of such pairs that an atom of its first site has, on average.", "With the same couplings, quantum spins S would have mean-field and Curie–Weiss temperatures (S + 1)/S times as large as these classical ones.", "The remaining notes are on the crystal's structure and ground state.", "In our tests on oxides of divalent Mn or Ni, the gap in r²SCAN with a U was mostly too narrow, by up to 1.8 eV.", "r²SCAN+U can choose the wrong magnetic order, or give one to a crystal that really has none."], "caution": "Some of these results are doubtful; see the notes after them.", "values": {"neel_temperature_K": 102, "mean_field_temperature_K": 243, "curie_weiss_temperature_K": -242, "model_keeps_the_order": true, "magnon_bandwidth_meV": 26, "fastest_magnon_speed_km_per_s": 12, "mean_spins_with_what_they_induce_μB": {"Mn": 4.95}, "chief_couplings": [{"pair": "Mn–Mn", "distance_Å": 3.02, "neighbours": 2, "spins": "opposed", "J_meV": -15.4}, {"pair": "Mn–Mn", "distance_Å": 4.3, "neighbours": 2, "spins": "opposed", "J_meV": -15.7}, {"pair": "Mn–Mn", "distance_Å": 5.27, "neighbours": 8, "spins": "half opposed", "J_meV": 0.08}, {"pair": "Mn–Mn", "distance_Å": 6.79, "neighbours": 8, "spins": "half opposed", "J_meV": -0.14}]}, "structure": {"cell": {"a": 3.022, "b": 4.298, "c": 9.141}, "sites": [["Mg", "4i", 0, 0, 0.3328], ["Mn", "2a", 0, 0, 0], ["O", "2d", 0.5, 0, 0.5], ["O", "4j", 0.5, 0, 0.1759]], "relaxed_in": "r²SCAN+U (U = 1.7 eV on Mn)", "starting_structure": "a calculated one from the Open Quantum Materials Database"}, "ground_state": {"method": "r²SCAN+U", "program": "dft", "energy_above_hull_meV_per_atom": 22, "magnetic_order": "antiferromagnetic"}, "notes_on_the_results": {"notes": ["In this calculation it is an insulator.", "All of one atom's couplings add up to: Mn +62.7 meV. In such a sum each counts as positive where it favours this order. The model fades them out between 7 and 14 Å, and each sum is of the faded ones, though the chief couplings are given whole. In the model, parallel spins lie 63 meV per spin above this order, with the structure held.", "This order isn't quite stable in the model, but cooling it in UppASD finds nothing that is lower by a thousandth of its energy.", "In one direction its order has next to no stiffness, since its layers or chains are hardly coupled or since couplings cancel, and a lone layer or chain of such spins never quite orders. So the Monte Carlo's figure is only an estimate: the temperature at which the order spreads across the finite sample that was simulated, or across one of its layers. Whether and where the real crystal orders would depend on its anisotropy and on quantum fluctuations, which are left out.", "The magnons are from linear spin-wave theory without anisotropy. The long waves' speed in the slowest direction couldn't be settled.", "The response is on a k-mesh of 180 points, with a smearing of 0.05 eV.", "For Cr, Mn, Fe and Ni, r²SCAN's couplings are usually too strong (judging by Alaei et al., arXiv:2504.15764). Classical spins order too low, which partly hides that in the temperature.", "The remaining notes are on the crystal's structure and ground state.", "Another structure of this formula, one from OQMD in space group P-3m1, lies 6 meV per atom below the crystal."]}, "run_times": {"this_property": ["r²SCAN single point (12 atoms, 5×5×5 k-mesh, spin-polarised, light settings): 7 s on 4 vCPUs (AMD EPYC).", "r²SCAN single point with exchange couplings (12 atoms, 180 k-points, spin-polarised): 5.3 min on 4 vCPUs (Intel Xeon).", "UppASD, classical Heisenberg Monte Carlo temperature scan with the model's ground state and spin waves (2 spins and 204 couplings per cell, supercells of some thousands of spins): 3.3 min on 2 vCPUs (AMD EPYC).", "Together these used 28 vCPU-minutes."]}}